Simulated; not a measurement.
{"formula": "SrFeAl9", "space_group": "P6_3/mmc", "property": "electric field gradients and quadrupole couplings", "method": {"name": "r²SCAN", "program": "dft", "known_error": "In our tests on 74 crystals, 83 quadrupole couplings of various elements lay typically 10% from the measured ones, and within 25% four times in five, though small ones can be far off."}, "notes": ["The gradients are for atoms at rest. Vzz is the tensor's principal value of largest size. A coupling is the size of eQVzz/h, for the isotope's tabulated quadrupole moment Q (Stone, IAEA, INDC(NDS)-0833, 2021). A site's number counts its element's sites in the structure's order.", "The remaining notes are on the crystal's structure and ground state.", "r²SCAN puts the magnetic metals Cr, Fe and Co too low in energy beside many of their compounds, so one that has been made can seem unstable, most of all where that element is among its competing phases."], "caution": "Some of these results are doubtful; see the notes after them.", "structure": {"cell": {"a": 7.471, "c": 8.149}, "sites": [["Sr", "2b", 0, 0, 0.25], ["Fe", "2c", "1/3", "2/3", 0.25], ["Al", "6h", 0.5213, 0.0426, 0.25], ["Al", "12k", 0.2112, 0.4224, 0.02]], "relaxed_in": "r²SCAN", "starting_structure": "a guess, made by putting other elements into another crystal's structure, and relaxing or resizing it with learned potentials"}, "values": {"sites": {"Sr": {"Vzz_1e21_V_per_m2": -1.86, "asymmetry": 0.0, "isotope": "87Sr", "quadrupole_coupling_size_MHz": 13.7, "highest_NQR_line_MHz": 2.29}, "Fe": {"Vzz_1e21_V_per_m2": -0.88, "asymmetry": 0.0}, "Al1": {"Vzz_1e21_V_per_m2": -2.42, "asymmetry": 0.94, "Vzz_axis": "at right angles to c (towards a neighbouring Fe)", "isotope": "27Al", "quadrupole_coupling_size_MHz": 8.6, "highest_NQR_line_MHz": 2.3}, "Al2": {"Vzz_1e21_V_per_m2": -2.29, "asymmetry": 0.58, "Vzz_axis": "towards a neighbouring Fe", "isotope": "27Al", "quadrupole_coupling_size_MHz": 8.13, "highest_NQR_line_MHz": 2.31}}}, "ground_state": {"method": "r²SCAN", "program": "dft", "energy_above_hull_meV_per_atom": 10, "magnetic_order": "none"}, "notes_on_the_results": {"notes": ["By Löwdin's projections, Al1's p orbital along the axis of Vzz holds 0.76 electrons, and the two across it 0.65 each on average; Al2's p orbital along the axis of Vzz holds 0.80 electrons, and the two across it 0.69 each on average. These counts move charge from anions to cations, so they compare only between sites with like neighbours, and to about 0.03 electron. In our tests an imbalance of under 0.2 electron followed the gradient poorly.", "At Sr and Fe, a coarser mesh of k-points may change the gradient by up to a quarter, or by 0.04 × 10²¹ V/m² where it is small.", "Where the asymmetry is near 1, Vzz's sign and axis say little."]}, "run_times": {"this_property": ["r²SCAN single point with electric field gradients, 2 runs (22 atoms): 7 s (294 k-points) and 12 s (648 k-points) on 16 vCPUs (AMD EPYC).", "r²SCAN single point (22 atoms, 294 k-points): 11 s on 16 vCPUs (AMD EPYC).", "Together these used 8.0 vCPU-minutes."]}}